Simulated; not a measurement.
{"formula": "BaSm2PtO5", "space_group": "P4/mbm", "property": "surface energy and band edges", "of": {"face": "(1 0 1)", "termination": "Sm, with 2 O at 0.28 Å beneath it as cut"}, "method": {"name": "r²SCAN on a slab, with HSE06 for the band edges that are marked so", "program": "our DFT code", "known_error": "In our tests on ten faces, ionisation energies were on average 0.4 eV off in HSE06 and 0.8 in r²SCAN, and up to 1.1 and 1.7 too low (MgO), and seven faces' affinities 0.3 and 0.4 eV off on average, and up to 0.9 and 1.2; the surface energy is untested."}, "notes": ["The band edges are the crystal's own, and leave out the face's states in the gap.", "The cut breaks 13.4 Sm–O (2.28 to 2.55 Å), 10.1 Ba–O (2.96 to 2.99 Å) and 3.4 Pt–O (2.01 Å) bonds per nm², for the two new faces together.", "The band edges leave out the 4f levels of Sm, which may really lie in the gap and set the ionisation energy or the affinity.", "The slab is bare and stoichiometric. A learned potential (PET-OMat) chose its cut and starting positions, from which r²SCAN relaxed it, with its middle held. A reconstruction may have been missed.", "The remaining notes are on the crystal's structure and ground state.", "Sm is calculated as trivalent, with its 4f electrons held in the core, so their moment and levels are left out. Its PAW file is pslibrary's, regenerated with an added f projector that was set by agreement with VASP.", "Sm's empty 4f level may really lie below the conduction band, and narrow the gap.", "The gap in r²SCAN is usually too narrow, unless a real 4f level lies inside it.", "With spin–orbit coupling a gap in r²SCAN is usually too narrow, so it needn't be nearer the real one than the gap without.", "The ground state's values with spin–orbit coupling are our DFT code's without it, plus the changes that VASP finds in r²SCAN, since our DFT code can't add it with our PAW files that hold 4f electrons in the core."], "caution": "The crystal's structure or ground state is in some doubt; see the notes after the results.", "structure": {"cell": {"a": 6.683, "c": 5.915}, "sites": [["Ba", "2a", 0, 0, 0], ["Sm", "4h", 0.1734, 0.6734, 0.5], ["Pt", "2d", 0, 0.5, 0], ["O", "2b", 0, 0, 0.5], ["O", "8k", 0.3603, 0.8603, 0.256]], "relaxed_in": "r²SCAN", "starting_structure": "a measured one from the Crystallography Open Database", "slab": {"atoms": 90, "thickness_A": 22.1, "surface_cell": {"a": 6.68, "b": 8.92, "gamma": 90.0}}}, "values": {"surface_energy_J_per_m2": 1.34, "ionisation_energy_eV": 4.19, "electron_affinity_eV": 1.25, "ionisation_energy_hse06_eV": 4.88, "electron_affinity_hse06_eV": 0.98, "gap_at_face_eV": 1.3, "empty_surface_states_below_conduction_bottom_eV": 1.65, "tensile_surface_stress_averaged_over_directions_N_per_m": 1.3, "outer_atoms_move_out_from_slab_middle_A": {"Sm": -0.27}}, "ground_state": {"method": "r²SCAN", "program": "our DFT code", "energy_above_hull_meV_per_atom": 0, "magnetic_order_without_4f_moments": "none"}, "notes_on_the_results": {"notes": ["The values leave out spin–orbit coupling, which takes the crystal's gap from 2.94 to 2.80 eV, and can move both band edges.", "The remaining notes are on the crystal's structure and ground state.", "The ground state's band edges weren't searched for again with spin–orbit coupling, so its gap with that may be too wide."]}, "run_times": {"this_property": ["The learned potential PET-OMat, first guess at the structure, which DFT may not use (18 atoms): 10 s on 4 vCPUs (AMD EPYC).", "The learned potential PET-OMat, screening and relaxations of candidate slabs, 3 runs (at most 128 atoms): from 1.8 min (1 face) to 13 min (13 faces) on 16 vCPUs, summing to 17 min.", "Our DFT code, r²SCAN relaxation in a fixed cell, 8 runs (cell with vacuum): from 28 s (36 atoms, 9 k-points, 6 steps) to 1.9 min (108 atoms, 6 k-points, 7 steps) on 16 vCPUs (AMD EPYC), summing to 6.8 min.", "Our DFT code, r²SCAN single point, 8 runs (cell with vacuum): from 24 s (54 atoms, 9 k-points) to 67 s (108 atoms, 6 k-points) on 16 vCPUs (AMD EPYC), summing to 5.2 min.", "Our DFT code, r²SCAN single point, 9 runs: from 14 s (18 atoms, 54 k-points) to 58 s (72 atoms, 2 k-points, cell with vacuum) on 4 vCPUs (AMD EPYC), summing to 5.0 min.", "Our DFT code, r²SCAN single point with band energies, 4 runs (cell with vacuum): from 71 s (54 atoms, 12 k-points, bands at 22 k-points) to 2.8 min (108 atoms, 6 k-points, bands at 14 k-points) on 16 vCPUs (AMD EPYC), summing to 7.2 min.", "Our DFT code, r²SCAN single point with band energies, 2 runs (18 atoms, 36 k-points, bands at 1 k-point): 11 to 12 s each on 4 vCPUs (AMD EPYC).", "Our DFT code, HSE06 single point with band energies (18 atoms, 36 k-points, bands at 3 k-points): 2.0 min on 16 vCPUs (AMD EPYC).", "Our DFT code, HSE06 single point, 4 runs (cell with vacuum): from 5.4 min (36 atoms, 9 k-points) to 85 min (54 atoms, 4 k-points) on 16 vCPUs (AMD EPYC), summing to 2.1 h.", "Together these used 44 vCPU-hours.", "These runs were for 4 cuts of its faces together."]}}